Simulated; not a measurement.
{"material": "amorphous Be₀.₇Sr₀.₃O₁ on GaN", "family": "amorphous insulators on GaN and silicon carbide", "design": {"channel": "GaN", "host": "Be", "guest": "Sr", "share": 0.3, "nitrogen": 0}, "what": "one cell of amorphous Be₀.₇Sr₀.₃O₁", "formula": "Be46Sr20O66", "method": "Quenched from the melt with the learned potential PET-MAD, which also gave the vibrations, and relaxed with its cell in r²SCAN (our DFT code). The gap with vibrations is from one snapshot, so its difference from the gap at rest is noisy. A gap is at Γ. It passes over one filled level for every 20 anions, and up to as many empty ones that are spread over fewer than ten atoms. The optical permittivity is from r²SCAN in VASP.", "check_against_measurements": {"summary": "Barriers for holes were compared with 18 photoemission values from three groups, mostly of simple oxides on GaN. A change of insulator within one group's values was 0.63 eV off, against 1.03 eV for predicting no change, but among the metal oxides alone it was hardly better than predicting no change. Barriers for electrons failed the same check (1.6 eV off, no better than no change), and oxynitrides, the interface's own dipole and the other properties are unchecked.", "properties": {"barrier for holes": {"bar": "missed, with an error in a change of 0.63 eV, where 0.5 was allowed and predicting no change gives 1.03", "least_change_taken_as_resolved": "0.65 eV"}}, "failed": {"barrier for electrons": "an error in a change of 1.63 eV, against a bar of 0.50 and 1.60 for predicting no change"}}, "known_limit": "Against 12 measured cases on GaN and SiC, ten of this method's conduction edges were within about 0.8 eV, as often high as low. MgO's was about 3 eV too low, and that of an oxide of Al and Ti 1.5 eV too high. So a change in the barrier for electrons between insulators was no better than predicting none.", "caveats": ["By our own rule, a cell is partly crystallised if its cations' strongest Bragg peak is over half a perfect crystal's. Glassy ones have 0.15 to 0.4 of it, and some lie between.", "The hybrid's gaps of these glasses can miss those of real films by about 2 eV either way. Silica's is 9.9 eV against a measured 8.9 (Afanas'ev and Stesmans, 2000), and MgO's barriers on GaN are 2.3 eV for holes and 0.1 for electrons, against a measured 1.2 and 2.8 (Supardan and colleagues, 2019)."], "quench_ps": 13.8, "partly_crystallised": false, "density_g_cm3": 3.369, "optical_permittivity_zz": 2.801, "gap_ev": {"r2scan": 3.952, "hse06": 4.984, "dielectric_dependent_pbe0": 6.699, "dielectric_dependent_pbe0_with_vibrations": 6.723}, "cations": {"Be": {"anions_around": 3.435, "median_bond_angstrom": 1.592}, "Sr": {"anions_around": 6.6, "median_bond_angstrom": 2.583}}, "largest_force_left_ev_angstrom": 0.059, "structure_from_learned_potential": {"lattice_angstrom": [[11.74, 0.0, 0.0], [0.0, 11.74, 0.0], [0.0, 0.0, 11.74]], "sites_fractional": [["Be", 0.0604, 0.3422, 0.9701], ["Be", 0.8991, 0.4687, 0.8712], ["Be", 0.6393, 0.2742, 0.1141], ["O", 0.6657, 0.2383, 0.3785], ["O", 0.3425, 0.6067, 0.6181], ["Be", 0.6402, 0.2731, 0.5082], ["Be", 0.1088, 0.7657, 0.5979], ["Be", 0.4708, 0.6265, 0.9343], ["Be", 0.1207, 0.1371, 0.9801], ["O", 0.1908, 0.9312, 0.1231], ["O", 0.626, 0.1689, 0.5887], ["Be", 0.1662, 0.1692, 0.761], ["O", 0.2323, 0.0666, 0.9628], ["O", 0.521, 0.2811, 0.8101], ["O", 0.5607, 0.3909, 0.5343], ["O", 0.4847, 0.4966, 0.901], ["O", 0.4473, 0.6549, 0.0605], ["O", 0.2844, 0.1975, 0.7959], ["Be", 0.0499, 0.752, 0.9801], ["Sr", 0.2259, 0.3582, 0.1492], ["Be", 0.9692, 0.0731, 0.9172], ["O", 0.3004, 0.5745, 0.2285], ["Sr", 0.2616, 0.7381, 0.1087], ["O", 0.0724, 0.675, 0.508], ["O", 0.6907, 0.4521, 0.8268], ["Be", 0.1751, 0.9934, 0.2575], ["Sr", 0.8116, 0.841, 0.0274], ["O", 0.7701, 0.3485, 0.5506], ["O", 0.0158, 0.8165, 0.6775], ["Sr", 0.0468, 0.3894, 0.6547], ["O", 0.8872, 0.5429, 0.7583], ["Sr", 0.522, 0.5661, 0.6978], ["O", 0.313, 0.4853, 0.4263], ["Be", 0.0098, 0.7493, 0.2251], ["Sr", 0.3156, 0.3886, 0.8479], ["Sr", 0.718, 0.235, 0.7507], ["Be", 0.0356, 0.817, 0.8079], ["Be", 0.33, 0.1451, 0.911], ["O", 0.4386, 0.4305, 0.1218], ["O", 0.0014, 0.8042, 0.1055], ["Be", 0.5809, 0.8558, 0.0712], ["Be", 0.759, 0.513, 0.7309], ["O", 0.0327, 0.9788, 0.255], ["O", 0.8142, 0.8585, 0.5506], ["Be", 0.2306, 0.7983, 0.3545], ["Be", 0.0525, 0.9288, 0.1311], ["O", 0.0497, 0.4837, 0.1506], ["O", 0.7218, 0.6838, 0.8663], ["O", 0.3708, 0.0027, 0.6092], ["Be", 0.2615, 0.3552, 0.466], ["Be", 0.0287, 0.7557, 0.4045], ["Be", 0.1591, 0.9574, 0.9879], ["O", 0.8587, 0.1368, 0.8996], ["Be", 0.7581, 0.3072, 0.3095], ["Sr", 0.3611, 0.0772, 0.1341], ["Be", 0.6789, 0.4422, 0.552], ["O", 0.6137, 0.8774, 0.9387], ["Be", 0.5413, 0.465, 0.0358], ["O", 0.206, 0.1277, 0.2665], ["O", 0.83, 0.9871, 0.3634], ["Be", 0.5542, 0.0048, 0.9662], ["O", 0.493, 0.7165, 0.8395], ["O", 0.7548, 0.2856, 0.1729], ["Be", 0.9408, 0.9045, 0.5758], ["O", 0.3348, 0.2508, 0.4217], ["O", 0.1256, 0.1806, 0.6397], ["Be", 0.5758, 0.3854, 0.8775], ["O", 0.6362, 0.8779, 0.3975], ["O", 0.524, 0.9667, 0.1013], ["Be", 0.756, 0.9045, 0.4436], ["Be", 0.0031, 0.1378, 0.6582], ["O", 0.0814, 0.2408, 0.0496], ["Be", 0.29, 0.7042, 0.5502], ["Be", 0.5749, 0.6483, 0.1264], ["O", 0.0148, 0.88, 0.4536], ["O", 0.1407, 0.3186, 0.3824], ["O", 0.1247, 0.6486, 0.9998], ["Sr", 0.6926, 0.6921, 0.3284], ["O", 0.7078, 0.5548, 0.6162], ["O", 0.0612, 0.1461, 0.849], ["O", 0.6377, 0.1153, 0.9331], ["O", 0.966, 0.0302, 0.6048], ["Be", 0.0089, 0.3266, 0.3998], ["Sr", 0.6568, 0.055, 0.249], ["O", 0.3613, 0.2482, 0.0068], ["O", 0.6463, 0.7646, 0.1376], ["O", 0.1324, 0.856, 0.8973], ["O", 0.4445, 0.0641, 0.8953], ["O", 0.0278, 0.0166, 0.0174], ["Sr", 0.4212, 0.2014, 0.6214], ["Be", 0.1002, 0.5302, 0.0371], ["O", 0.947, 0.7521, 0.8839], ["O", 0.5917, 0.3409, 0.0072], ["Be", 0.7582, 0.0984, 0.9801], ["Be", 0.4647, 0.3006, 0.0743], ["Be", 0.8432, 0.3972, 0.4459], ["Sr", 0.176, 0.0072, 0.5282], ["O", 0.9576, 0.3527, 0.8837], ["O", 0.1533, 0.4322, 0.9607], ["Be", 0.6124, 0.7633, 0.8739], ["Be", 0.2278, 0.2154, 0.3558], ["Sr", 0.3431, 0.9009, 0.7798], ["Sr", 0.88, 0.6699, 0.5858], ["O", 0.8538, 0.5511, 0.9622], ["Sr", 0.9373, 0.1541, 0.1783], ["O", 0.9187, 0.2301, 0.699], ["Sr", 0.4429, 0.8985, 0.4582], ["O", 0.785, 0.0355, 0.0884], ["Sr", 0.1025, 0.541, 0.3454], ["Sr", 0.5074, 0.3764, 0.332], ["O", 0.5281, 0.2232, 0.1681], ["Be", 0.9434, 0.2276, 0.83], ["Be", 0.4219, 0.5585, 0.171], ["Sr", 0.817, 0.1376, 0.5073], ["O", 0.2325, 0.8059, 0.6071], ["Be", 0.3352, 0.5943, 0.3527], ["O", 0.7644, 0.4466, 0.3478], ["O", 0.2608, 0.9233, 0.3437], ["Be", 0.9538, 0.9466, 0.3553], ["O", 0.3181, 0.7136, 0.4164], ["Be", 0.7158, 0.5609, 0.9382], ["Be", 0.5268, 0.1697, 0.884], ["Be", 0.8603, 0.6521, 0.8655], ["O", 0.2551, 0.3903, 0.6032], ["O", 0.9007, 0.2673, 0.3565], ["Be", 0.3077, 0.4992, 0.5582], ["O", 0.1259, 0.7468, 0.2941], ["O", 0.6442, 0.552, 0.0521], ["O", 0.9708, 0.4329, 0.4709], ["O", 0.9237, 0.7081, 0.3162], ["O", 0.5293, 0.5939, 0.2506], ["Sr", 0.8426, 0.4774, 0.1546]]}, "structure_after_r2scan": {"lattice_angstrom": [[11.575, -0.244, -0.097], [-0.244, 12.012, 0.077], [-0.097, 0.077, 11.432]], "sites_fractional": [["Be", 0.0399, 0.3506, 0.969], ["Be", 0.8414, 0.4504, 0.858], ["Be", 0.6468, 0.2764, 0.1112], ["O", 0.6739, 0.2137, 0.3797], ["O", 0.3803, 0.5981, 0.6055], ["Be", 0.6176, 0.2378, 0.4974], ["Be", 0.1374, 0.7606, 0.5995], ["Be", 0.4717, 0.6342, 0.9263], ["Be", 0.126, 0.1655, 0.9712], ["O", 0.1793, 0.9298, 0.124], ["O", 0.6147, 0.1448, 0.5874], ["Be", 0.1625, 0.1755, 0.7579], ["O", 0.2217, 0.0837, 0.9785], ["O", 0.5195, 0.2886, 0.8157], ["O", 0.576, 0.357, 0.5228], ["O", 0.5119, 0.5128, 0.8949], ["O", 0.4472, 0.6562, 0.0551], ["O", 0.2769, 0.2138, 0.8026], ["Be", 0.0284, 0.7295, 0.9918], ["Sr", 0.2253, 0.3705, 0.1453], ["Be", 0.9646, 0.0693, 0.9179], ["O", 0.2927, 0.5735, 0.2093], ["Sr", 0.2645, 0.7499, 0.0989], ["O", 0.0938, 0.675, 0.507], ["O", 0.7125, 0.4274, 0.7969], ["Be", 0.1617, 0.9787, 0.2595], ["Sr", 0.8075, 0.8581, 0.0043], ["O", 0.8033, 0.3736, 0.5818], ["O", 0.0444, 0.8141, 0.6752], ["Sr", 0.0387, 0.3851, 0.6612], ["O", 0.8938, 0.5373, 0.7448], ["Sr", 0.566, 0.6045, 0.7031], ["O", 0.3394, 0.4813, 0.4086], ["Be", 0.0007, 0.7404, 0.2293], ["Sr", 0.327, 0.4012, 0.8414], ["Sr", 0.7074, 0.2253, 0.7492], ["Be", 0.0564, 0.8159, 0.8095], ["Be", 0.3236, 0.1572, 0.9185], ["O", 0.4449, 0.4395, 0.1131], ["O", 0.9827, 0.7867, 0.1043], ["Be", 0.5703, 0.8731, 0.0808], ["Be", 0.7758, 0.4712, 0.6731], ["O", 0.0155, 0.9587, 0.2516], ["O", 0.8172, 0.8409, 0.57], ["Be", 0.2368, 0.792, 0.3522], ["Be", 0.0383, 0.9145, 0.1251], ["O", 0.0449, 0.4787, 0.1413], ["O", 0.688, 0.7077, 0.8906], ["O", 0.3504, 0.0194, 0.6153], ["Be", 0.2742, 0.3584, 0.4495], ["Be", 0.0382, 0.7515, 0.4064], ["Be", 0.1518, 0.9658, 0.9873], ["O", 0.8505, 0.1267, 0.9032], ["Be", 0.7638, 0.2933, 0.3165], ["Sr", 0.3516, 0.0908, 0.1537], ["Be", 0.6916, 0.4309, 0.5097], ["O", 0.594, 0.8999, 0.9442], ["Be", 0.5575, 0.4774, 0.0351], ["O", 0.1791, 0.1129, 0.285], ["O", 0.8243, 0.9754, 0.3806], ["Be", 0.538, 0.0206, 0.9779], ["O", 0.4706, 0.7336, 0.8382], ["O", 0.7641, 0.2853, 0.1765], ["Be", 0.9486, 0.8917, 0.5866], ["O", 0.3377, 0.2506, 0.404], ["O", 0.1206, 0.1831, 0.6336], ["Be", 0.595, 0.391, 0.8702], ["O", 0.6276, 0.8689, 0.4256], ["O", 0.5049, 0.9746, 0.1135], ["Be", 0.752, 0.8943, 0.4688], ["Be", 0.001, 0.1288, 0.6645], ["O", 0.0721, 0.2485, 0.0488], ["Be", 0.3176, 0.6919, 0.5413], ["Be", 0.5659, 0.6648, 0.135], ["O", 0.0124, 0.869, 0.4574], ["O", 0.1479, 0.3235, 0.3639], ["O", 0.1218, 0.6481, 0.9981], ["Sr", 0.6829, 0.6975, 0.3463], ["O", 0.71, 0.551, 0.5746], ["O", 0.0556, 0.1512, 0.8497], ["O", 0.6293, 0.1322, 0.9541], ["O", 0.9679, 0.0176, 0.6154], ["Be", 0.019, 0.333, 0.3935], ["Sr", 0.6526, 0.0389, 0.2634], ["O", 0.3589, 0.2593, 0.0119], ["O", 0.6312, 0.7826, 0.1495], ["O", 0.1529, 0.871, 0.8896], ["O", 0.434, 0.0787, 0.9027], ["O", 0.007, 0.9903, 0.0083], ["Sr", 0.4069, 0.2101, 0.6246], ["Be", 0.0979, 0.5279, 0.0272], ["O", 0.9565, 0.7411, 0.8741], ["O", 0.6113, 0.3607, 0.0088], ["Be", 0.7518, 0.102, 0.9932], ["Be", 0.4663, 0.3123, 0.076], ["Be", 0.86, 0.392, 0.4566], ["Sr", 0.1661, 0.0121, 0.5222], ["O", 0.9285, 0.3479, 0.8851], ["O", 0.1429, 0.4347, 0.9436], ["Be", 0.5859, 0.7862, 0.8849], ["Be", 0.2194, 0.2136, 0.3517], ["Sr", 0.3402, 0.904, 0.7843], ["Sr", 0.8952, 0.6611, 0.5714], ["O", 0.8388, 0.5542, 0.9519], ["Sr", 0.9441, 0.1458, 0.188], ["O", 0.9108, 0.2134, 0.698], ["Sr", 0.4336, 0.906, 0.4791], ["O", 0.7773, 0.0344, 0.1013], ["Sr", 0.1278, 0.5474, 0.3436], ["Sr", 0.5125, 0.3786, 0.3246], ["O", 0.5295, 0.2355, 0.1675], ["Be", 0.9291, 0.2232, 0.8334], ["Be", 0.4129, 0.5602, 0.1547], ["Sr", 0.8176, 0.1278, 0.5157], ["O", 0.268, 0.7914, 0.6046], ["Be", 0.3715, 0.598, 0.3289], ["O", 0.7533, 0.4263, 0.371], ["O", 0.2581, 0.9179, 0.3457], ["Be", 0.9437, 0.9301, 0.3604], ["O", 0.3288, 0.7079, 0.4018], ["Be", 0.7185, 0.6091, 0.9688], ["Be", 0.5199, 0.1832, 0.8959], ["Be", 0.8999, 0.6237, 0.85], ["O", 0.2695, 0.3896, 0.5895], ["O", 0.9035, 0.2672, 0.37], ["Be", 0.3385, 0.4933, 0.5452], ["O", 0.1246, 0.7459, 0.2888], ["O", 0.6515, 0.5716, 0.0823], ["O", 0.9882, 0.438, 0.4611], ["O", 0.9204, 0.6972, 0.3275], ["O", 0.5038, 0.6041, 0.2645], ["Sr", 0.8406, 0.4786, 0.1625]]}, "run_times": ["r²SCAN and HSE06 on the channel's crystal in our DFT code (4 atoms): 11 s on 16 vCPUs (Intel Xeon).", "melt, quench and vibrations of the glass with PET-MAD, 6 runs (132 atoms): 1,200 to 2,584 s each on 4 vCPUs (AMD EPYC, Intel Xeon).", "r²SCAN relaxation of the glass in our DFT code, 6 runs (132 atoms): 157 to 358 s each on 16 vCPUs (AMD EPYC, Intel Xeon).", "levels of the glass in our DFT code, once with HSE06 and twice with dielectric-dependent PBE0, 6 runs (132 atoms): 187 to 289 s each on 16 vCPUs (AMD EPYC, Intel Xeon).", "melt and quench of the insulator on the channel with PET-MAD, 10 runs (317 atoms): 749 to 1,668 s each on 16 vCPUs (AMD EPYC, Intel Xeon).", "r²SCAN relaxation of the stack in our DFT code, 10 runs (407 atoms): 476 to 1,625 s each on 16 vCPUs (AMD EPYC, Intel Xeon)."]}